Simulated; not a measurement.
{"formula": "ScPdCu", "space_group": "I4mm", "property": "optical response and colour of a metal", "method": {"name": "r²SCAN", "program": "dft", "known_error": "In our tests on 21 metals, its reflectance near 633 nm missed the measured one by 4 percentage points in the median, but by 19 to 28 in copper, TiN and AuAl₂, and in an earlier test by 38 in VN."}, "notes": ["The spectrum is that of independent particles, without local fields or spin–orbit coupling. The free electrons' damping isn't calculated, but taken as 0.1 eV. The transitions between bands are smeared by 0.1 eV, and their lifetimes, which would smooth peaks and dips, are left out.", "A reflectance is a flat surface's at normal incidence, and the colour is that of its mirror reflection in daylight. They and ε are means over polarisations. The film is free-standing and has that mean ε, and the sunlight is AM1.5G. The sphere is far smaller than the wavelength, and a value for a range is a mean over photon energy. The dip is the lowest clear local minimum from 390 to 750 nm, and its place is only rough.", "r²SCAN puts the filled d bands of Cu too high, so any transitions from them begin too low, in a true metal by some tenths of an eV.", "The lowest plasmon is taken as the first energy at which ε₁ rises through zero with an ε₂ under 2, or under 5 if that zero is sharp. The strongest peak of energy loss can lie far higher. Over 8 eV ε₁ often grazes zero, so the plasmon can be many eV wide, and another zero could have counted. Its energy hasn't been tested against measurement."], "structure": {"cell": {"a": 3.35, "c": 8.466}, "sites": [["Sc", "2a", 0, 0, 0], ["Pd", "2a", 0, 0, 0.3324], ["Cu", "2a", 0, 0, 0.6708]], "relaxed_in": "r²SCAN", "starting_structure": "a calculated one from the Alexandria database"}, "values": {"unscreened_plasma_energy_of_free_electrons_eV": 4.62, "polarisation_of_plasmon_and_onset": "none, as they are those of the mean ε", "lowest_plasmon_eV": 10.55, "interband_onset_eV": null, "reflectance_percent": {"450 nm": 40, "550 nm": 36, "633 nm": 31, "650 nm": 31}, "permittivity_at_633_nm": {"ε1": 4.6, "ε2": 6.7}, "dip_in_reflectance": {"wavelength_nm": 640, "reflectance_percent": 31}, "interband_ε2": {"0.5 eV": 21, "0.75 eV": 41, "1 eV": 43, "1.25 eV": 16, "1.5 eV": 7.2, "2 eV": 6.9, "3 eV": 13, "5 eV": 11}, "colour_CIELAB": {"L*": 66, "a*": -1, "b*": -6, "C*": 6}, "sunlight_absorbed_by_an_opaque_piece_percent": 48, "daylight_through_a_10_nm_film_percent": 42, "width_of_hyperbolic_range_eV": 0.0, "absorption_of_a_small_sphere_in_water_um2_per_um3": {"400 to 700 nm": 15, "700 to 1350 nm": 9.9}, "mean_interband_ε2_from_800_to_2500_nm": 28}, "ground_state": {"method": "r²SCAN", "program": "dft", "energy_above_hull_meV_per_atom": 62, "magnetic_order": "none"}, "notes_on_the_results": {"notes": ["The mean ε₁ first rises through zero at 1.76 eV, but with an ε₂ of 5.3 that is too damped to count as a plasmon. The lowest zero that is sharp, or has little loss, is the plasmon at 10.55 eV.", "Up to 8 eV, the mean ε₂ of the transitions between bands has local peaks of 45 at 0.9 eV and 15 at 4.5 eV. It is already over 1 at 0.3 eV, the lowest energy that is looked at, so no onset is given. A clear window, in which it stays under 1 just above the plasmon, is looked for only where the plasmon lies under 5 eV.", "At 633 nm, depending on the polarisation, it reflects 30% across c and 33% along c, a contrast of 3 points.", "Between 0.5 and 5 eV, a small sphere of it in water absorbs with its most prominent peak at 1.76 eV, where its cross-section for each volume is 25 μm² per μm³ and ε is −3.2 + 5.7i for the polarisation that absorbs most. By 5 eV that cross-section has risen further, to 43. The sphere's plasmon needs ε₁ near −3.5 and a small ε₂.", "From 1.51 eV to 1.87 eV, ε₁ is negative for one polarisation and positive for another, and that is the widest of several such stretches. But to count as hyperbolic it has to be larger in size than ε₂ in both, and no such range is 0.05 eV wide. Within that stretch it comes nearest at 1.67 eV, where ε is −6.4 + 6.1i across c and 4.4 + 4.2i along c."]}, "run_times": {"this_property": ["r²SCAN single point with independent-particle optics (3 atoms, 1,200 k-points, 300-point k-mesh for the optics, 51 bands, k·p interpolation between the k-points): 25 s on 4 vCPUs (Intel Xeon)."]}}